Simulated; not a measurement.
{"formula": "ScRhPtAl", "space_group": "F-43m", "property": "orbital make-up of the electronic states", "method": {"name": "r²SCAN, with Löwdin's projections of the states", "program": "our DFT code", "known_error": "In our tests on 61 crystals, our DFT code and VASP agreed within 0.05 eV on a centre and 1 point on a share nine times in ten, but another choice of orbitals often changes a share by 10 to 60% of itself, and typically moves a centre by 0.1 eV, or by 0.3 for an early metal's d and 0.7 for a metal's p."}, "notes": ["Our DFT code projects the states on free atoms' orbitals, made orthogonal by Löwdin's method, and our own script averages over energy, so counts and shares are approximate.", "A shell's centre is the mean energy of the middle 80% of its filled states, over all its element's atoms, and its marks are the means around their 10% and 90% points. Its count includes its share of the bonds, so a formally empty shell has one too.", "Energies are from the Fermi level, and states are counted down to −12 eV, or −17 for Sc 3d and Al 3p. A shell may have gaps between its marks, so its centre is a mean and needn't be a level. Weight in a distant band can pull a mark far out, and the centre too.", "Densities of states are of both spins, and are converged to about 5%, except beside narrow peaks and in dips. Those at the Fermi level are averaged over about 0.1 eV, so beside a steep edge they take in its tail.", "The rest of the states lies in shells that aren't named, such as most elements' outer s, or in no orbital, as between the atoms. Most metals' empty p shells aren't projected on, so their neighbours' counts and shares take in part of that weight.", "The d shell of Sc is wide enough to take in part of the neighbours' states, so its weight in the filled states and at the Fermi level can be too high.", "These states are calculated without spin–orbit coupling, which would split Pt 5d."], "structure": {"cell": {"a": 6.266}, "sites": [["Sc", "4a", 0, 0, 0], ["Rh", "4c", 0.25, 0.25, 0.25], ["Pt", "4d", 0.75, 0.75, 0.75], ["Al", "4b", 0.5, 0.5, 0.5]], "relaxed_in": "r²SCAN", "starting_structure": "a calculated one from the Alexandria database"}, "values": {"filled_shells": {"Sc 3d": {"electrons_per_atom": 1.8, "centre_eV": -3.31, "lower_mark_eV": -6.1, "upper_mark_eV": -0.7}, "Rh 4d": {"electrons_per_atom": 8.5, "centre_eV": -2.86, "lower_mark_eV": -5.0, "upper_mark_eV": -1.5}, "Pt 5d": {"electrons_per_atom": 9.0, "centre_eV": -4.3, "lower_mark_eV": -5.6, "upper_mark_eV": -2.4}, "Al 3p": {"electrons_per_atom": 2.3, "centre_eV": -3.94, "lower_mark_eV": -6.3, "upper_mark_eV": -0.9}}, "states_at_the_fermi_level_per_eV_per_atom": 0.69, "mean_states_per_eV_per_atom_in_ranges_from_the_fermi_level": {"−1.5 to 0 eV": 0.34, "−0.3 to 0 eV": 0.74, "0 to 0.3 eV": 0.57, "0 to 1.5 eV": 0.52}, "shares_at_the_fermi_level_percent": {"Rh 4d": 37, "Pt 5d": 18, "Al 3p": 16, "Sc 3d": 15, "the rest": 14}, "states_at_the_fermi_level_per_eV_per_atom_of_its_element": {"Sc 3d": 0.41, "Rh 4d": 1.02, "Pt 5d": 0.5, "Al 3p": 0.44}}, "ground_state": {"method": "r²SCAN", "program": "our DFT code", "energy_above_hull_meV_per_atom": 96, "magnetic_order": "none"}, "notes_on_the_results": {"notes": ["Within 1.5 eV of the Fermi level the density of states, per eV and atom and averaged over about 0.1 eV, is highest (0.85) at −0.10 eV. Within 1.5 eV of the Fermi level it is lowest (0.090) at −0.65 eV."]}, "run_times": {"this_property": ["Our DFT code, r²SCAN single point with density of states (4 atoms, 10×10×10 k-mesh, 18×18×18 k-mesh for the density of states): 23 s on 4 vCPUs (Intel Xeon)."]}}